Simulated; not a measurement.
{"formula": "Tl3I2Cl", "space_group": "C2/c", "property": "effective masses", "method": {"name": "r²SCAN+rVV10 without spin–orbit coupling or phonons, as the bare bands' conductivity masses, averaged over each edge's carriers at 300 K", "program": "The DFT code and BoltzTraP2 26.3.1", "known_error": "Without spin–orbit coupling, masses in compounds of Tl, Pb, Bi, Po or At can be far off, and in our tests on two lead chalcogenides were about four times the measured ones or more."}, "notes": ["A carrier's mass is the harmonic mean over directions.", "The distance to the next band is the least at one k-point, among the states within 0.1 eV of the edge.", "Spin–orbit coupling on its heavy atoms can change the masses markedly.", "Coordinates of k are in the reciprocal axes of the conventional cell.", "The remaining notes are on the crystal's structure and ground state.", "Without spin–orbit coupling, the gap in r²SCAN+rVV10 of a halide of Tl or Pb is typically about 10% too narrow.", "With spin–orbit coupling a gap in r²SCAN+rVV10 is usually too narrow, so it needn't be nearer the real one than the gap without."], "values": {"electron_mass_mₑ": 0.42, "electron_masses_by_direction_mₑ": {"at 24° from [101]": 0.36, "along b": 0.43, "at 2° from [10−1]": 0.48}, "electron_density_of_states_mass_mₑ": 0.83, "effective_density_of_conduction_states_at_300_K_per_cm3": 1.9e+19, "conduction_bottom_at": "zone-boundary point k = (0.5, 0.5, 0)", "distance_to_the_next_conduction_band_eV": 0.0, "hole_mass_mₑ": 0.53, "hole_masses_by_direction_mₑ": {"along b": 0.47, "at 8° from the normal to the ab plane": 0.5, "at 8° from a": 0.65}, "hole_density_of_states_mass_mₑ": 1.1, "effective_density_of_valence_states_at_300_K_per_cm3": 2.7e+19, "valence_top_at": "zone-boundary point k = (0.5, 0.5, 0)", "distance_to_the_next_valence_band_eV": 0.0}, "structure": {"cell": {"a": 14.829, "b": 6.805, "c": 9.627, "beta": 108.85}, "sites": [["Tl", "4e", 0, -0.0233, 0.25], ["Tl", "8f", 0.1441, 0.495, 0.5725], ["I", "8f", 0.1779, 0.0058, 0.0887], ["Cl", "4e", 0, 0.4269, 0.25]], "relaxed_in": "r²SCAN+rVV10", "starting_structure": "a calculated one from the Alexandria database"}, "ground_state": {"method": "r²SCAN+rVV10", "program": "dft", "energy_above_hull_meV_per_atom": 40, "magnetic_order": "none"}, "run_times": {"this_property": ["r²SCAN+rVV10 single point with band energies, 6 runs (12 atoms, 30 k-points): from 11 s (bands at 39 k-points) to 45 s (bands at 320 k-points) on 16 vCPUs (Intel Xeon), summing to 3.4 min.", "r²SCAN+rVV10 single point with band energies (12 atoms, 30 k-points, bands at 1 k-point): 17 s on 4 vCPUs (Intel Xeon).", "BoltzTraP2, band interpolation and Boltzmann transport (12 atoms, 7 bands, 768 irreducible k-points): 26 s on 4 vCPUs (AMD EPYC).", "Together these used 57 vCPU-minutes."]}}